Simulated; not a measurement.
{"formula": "ZnMnRuO6", "space_group": "P4_2nm", "property": "infrared spectrum", "method": {"name": "PBEsol+U (U = 3.9 eV on Mn and 3.5 eV on Ru), from the harmonic vibrations at Γ and the Born charges", "program": "dft", "known_error": "In our tests of r²SCAN on 200 measured infrared and Raman lines of 41 crystals, half of the frequencies were within 1.6% and nine in ten within 7%, soft ones worst, but no intensity was compared with a measurement; none of those tests was on a magnet or was in PBEsol+U."}, "notes": ["By symmetry, the optical modes are 3B1 + 9B2, seen in Raman spectra alone; 8A1 + 14E, seen in both Raman and infrared spectra; and 3A2, seen in neither.", "Only a few kinds of bond are examined in naming a mode's motion, so it may also stretch others.", "The lines are at their harmonic, transverse frequencies. Stability away from Γ wasn't calculated. Intensities are areas, averaged over directions and for a mole of the formula as it's written. A relative one has the largest as 100, and is null where symmetry forbids the line. Brackets give the direction of the field that is absorbed. Only the main shares of the kinetic energy are given.", "The remaining notes are on the crystal's structure and ground state.", "r²SCAN+U can choose the wrong magnetic order, or give one to a crystal that really has none."], "caution": "The crystal's structure or ground state is in some doubt; see the notes after the results.", "structure": {"cell": {"a": 4.513, "c": 8.928}, "sites": [["Zn", "2a", 0, 0, 0], ["Mn", "2a", 0, 0, 0.3342], ["Ru", "2a", 0, 0, 0.6697], ["O", "4c", 0.1863, 0.1863, 0.4986], ["O", "4c", 0.2074, 0.2074, 0.8232], ["O", "4c", 0.2037, 0.2037, 0.1744]], "relaxed_in": "r²SCAN+U (U = 1.7 eV on Mn)", "starting_structure": "a calculated one from the Alexandria database"}, "values": {"infrared_active_lines": 22, "strongest_line_cm-1": null}, "ground_state": {"method": "r²SCAN+U", "program": "dft", "energy_above_hull_meV_per_atom": 73, "magnetic_order": "antiferromagnetic"}, "notes_on_the_results": {"notes": ["In r²SCAN+U the gap is under 0.3 eV, so the crystal was relaxed again in PBEsol+U, with a U of 3.9 eV on Mn and 3.5 eV on Ru. These results are for that crystal, and the structure that is given is the one from which it began. The new cell is 0.2% smaller, and its gap on the k-mesh is 0.17 eV. In PBEsol+U the least direct gap is only 0.21 eV, under our limit of 0.3 eV, below which the response to a field may not be converged. So the spectrum's numbers are only as calculated, and none but the number of lines counts as a value.", "The Born charges, as means over directions and each element's atoms, are 2.90 for Zn, 5.46 for Mn, 7.52 for Ru and −2.65 for O. A line's dipole needn't follow from the mean Born charges, since their principal values run from 3.88 to 6.49 for Mn and from −6.05 to −0.71 for O.", "The remaining notes are on the crystal's structure and ground state.", "The crystal has moments on Ru, which has no U, and in our tests on such compounds so narrow a gap in r²SCAN+U was typically a seventh of HSE06's.", "The ground state leaves out spin–orbit coupling, which is strong on Ru, and can change or remove the moments, and with them the order and any gap."]}, "run_times": {"this_property": ["PBEsol+U single point, 6 runs (36 atoms, 32 k-points, spin-polarised): 18 to 32 s each on 4 vCPUs (Intel Xeon), summing to 2.5 min.", "PBEsol+U single point, 2 runs (36 atoms, spin-polarised): 30 s (128 k-points) and 34 s (147 k-points) on 16 vCPUs (Intel Xeon).", "PBEsol+U search for the lowest filling of the orbitals (36 atoms, 9 k-points, spin-polarised, light settings): 40 s on 4 vCPUs (Intel Xeon).", "PBEsol+U relaxation (36 atoms, 75 k-points, spin-polarised, 5 steps): 48 s on 16 vCPUs (Intel Xeon).", "PBEsol+U single point with band energies, 2 runs (36 atoms, 147 k-points, spin-polarised): 33 s (bands at 17 k-points) and 61 s (bands at 39 k-points) on 16 vCPUs (Intel Xeon).", "PBEsol+U DFPT Γ-point phonons, permittivity and Born charges with their ground state (36 atoms, 147 k-points, 320-point k-mesh for the field's response in a reduced basis, spin-polarised): 2.8 h on 32 vCPUs (Intel Xeon).", "PBEsol+U DFPT permittivity and Born charges with their ground state (36 atoms, 512 k-points, further k-points of its own for the field's response, spin-polarised): 12 min on 16 vCPUs (Intel Xeon).", "Together these used 93 vCPU-hours."]}}